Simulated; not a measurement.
{"material": "amorphous Hf₂Sc₂O₇ on GaP", "family": "amorphous insulators on silicon, germanium and other cubic channels", "design": {"channel": "GaP", "host": "Hf", "guest": "Sc", "share": 0.5, "nitrogen": 0}, "what": "one cell of amorphous Hf₂Sc₂O₇", "formula": "Hf18Sc18O63", "method": "Quenched from the melt with the learned potential PET-MAD, which also gave the vibrations, and relaxed with its cell in r²SCAN (our DFT code). The gap with vibrations is from one snapshot, so its difference from the gap at rest is noisy. A gap is at Γ. It passes over one filled level for every 20 anions, and up to as many empty ones that are spread over fewer than ten atoms. The optical permittivity is from r²SCAN in VASP.", "check_against_measurements": {"summary": "This method failed its check, against internal photoemission from one group on 12 channels and photoemission from seven groups on silicon. Between channels, a change in the insulator's conduction edge over the channel's valence edge was 0.68 eV off (root mean square), where 0.5 was allowed and predicting no change gives 0.70. A change of insulator was 0.69 eV off for electrons, against 0.64, and 0.87 for holes, against 0.92. Without silica, both were about twice as far off as predicting no change. Against internal photoemission, the conduction edges of insulators other than silica lay 0.5 eV too low on silicon, on average, and 0.5 eV too high on germanium. Barriers for holes were 0.7 eV too high on average, and Al₂O₃'s and HfO₂'s on silicon 0.9 to 2.3 eV too high. Nine of the alloy channels weren't compared, SiGe among them. The channel's gap, which the barrier for electrons subtracts, is unchecked, as are the density, the permittivity and the bonds.", "properties": {}}, "caveats": ["By our own rule, a cell is partly crystallised if its cations' strongest Bragg peak is over half a perfect crystal's. Glassy ones have 0.15 to 0.4 of it, and some lie between.", "The hybrid's gaps of these glasses can miss those of real films by about 2 eV either way. Silica's is 9.9 eV against a measured 8.9 (Afanas'ev and Stesmans, 2000)."], "quench_ps": 14.1, "partly_crystallised": false, "density_g_cm3": 6.632, "optical_permittivity_zz": 4.179, "gap_ev": {"r2scan": 4.37, "hse06": 5.546, "dielectric_dependent_pbe0": 6.205, "dielectric_dependent_pbe0_with_vibrations": 5.791}, "cations": {"Hf": {"anions_around": 6.111, "median_bond_angstrom": 2.105}, "Sc": {"anions_around": 6.222, "median_bond_angstrom": 2.128}}, "largest_force_left_ev_angstrom": 0.032, "structure_from_learned_potential": {"lattice_angstrom": [[10.823, 0.0, 0.0], [0.0, 10.823, 0.0], [0.0, 0.0, 10.823]], "sites_fractional": [["O", 0.861, 0.5092, 0.8336], ["Hf", 0.0093, 0.8494, 0.9835], ["Hf", 0.5162, 0.8178, 0.7917], ["Hf", 0.7781, 0.6969, 0.4457], ["O", 0.1575, 0.3459, 0.9811], ["O", 0.1561, 0.8016, 0.1029], ["O", 0.0111, 0.0248, 0.3802], ["Hf", 0.1078, 0.8731, 0.2703], ["Hf", 0.7969, 0.6405, 0.9917], ["Sc", 0.6068, 0.261, 0.1172], ["O", 0.7239, 0.8143, 0.0502], ["O", 0.7256, 0.2491, 0.7681], ["Hf", 0.178, 0.9839, 0.6976], ["Sc", 0.3688, 0.0823, 0.1863], ["O", 0.1458, 0.8532, 0.8476], ["O", 0.6249, 0.3886, 0.9759], ["O", 0.4401, 0.2078, 0.0401], ["O", 0.594, 0.9257, 0.6776], ["Sc", 0.0472, 0.4156, 0.5278], ["O", 0.2504, 0.0704, 0.0278], ["Sc", 0.5745, 0.2947, 0.6712], ["Hf", 0.6606, 0.0566, 0.3916], ["O", 0.2748, 0.2436, 0.2459], ["O", 0.7871, 0.0809, 0.5567], ["O", 0.6216, 0.6064, 0.0726], ["Sc", 0.8267, 0.6507, 0.7157], ["O", 0.4427, 0.1824, 0.7425], ["Sc", 0.5091, 0.5609, 0.5926], ["O", 0.3592, 0.9354, 0.7558], ["Hf", 0.0936, 0.1638, 0.9653], ["O", 0.8925, 0.7869, 0.5983], ["O", 0.6288, 0.4093, 0.503], ["Sc", 0.963, 0.5303, 0.2052], ["O", 0.527, 0.4565, 0.7476], ["O", 0.1839, 0.5255, 0.1809], ["O", 0.8981, 0.5649, 0.5276], ["O", 0.1772, 0.6005, 0.9077], ["Hf", 0.5288, 0.5352, 0.9156], ["O", 0.1349, 0.3729, 0.6934], ["O", 0.6527, 0.6754, 0.8389], ["O", 0.7146, 0.0065, 0.217], ["O", 0.1469, 0.2661, 0.4795], ["Sc", 0.8622, 0.1131, 0.1752], ["O", 0.411, 0.6741, 0.1955], ["O", 0.8839, 0.3198, 0.5601], ["O", 0.5231, 0.1661, 0.2783], ["Hf", 0.2179, 0.706, 0.7594], ["O", 0.8983, 0.7482, 0.8716], ["O", 0.5578, 0.1758, 0.5164], ["Hf", 0.8787, 0.1941, 0.6868], ["O", 0.7683, 0.8914, 0.4133], ["O", 0.2099, 0.1386, 0.8079], ["Sc", 0.2664, 0.2579, 0.6323], ["O", 0.9633, 0.2666, 0.8487], ["O", 0.1639, 0.8194, 0.6055], ["O", 0.1589, 0.5482, 0.4579], ["O", 0.973, 0.7691, 0.3675], ["O", 0.9739, 0.3921, 0.3352], ["O", 0.7885, 0.5588, 0.3106], ["Hf", 0.2815, 0.3745, 0.1126], ["O", 0.2226, 0.0186, 0.2889], ["O", 0.6355, 0.7396, 0.3008], ["O", 0.4497, 0.6263, 0.4288], ["O", 0.2426, 0.7648, 0.3506], ["O", 0.3812, 0.487, 0.013], ["Sc", 0.4615, 0.0291, 0.6031], ["Sc", 0.0637, 0.4589, 0.8368], ["Sc", 0.8009, 0.3433, 0.928], ["Sc", 0.799, 0.8409, 0.2117], ["O", 0.2769, 0.0762, 0.5714], ["Hf", 0.1201, 0.1737, 0.3241], ["Sc", 0.575, 0.5681, 0.2461], ["O", 0.401, 0.6835, 0.7001], ["Hf", 0.7943, 0.3799, 0.3943], ["O", 0.7693, 0.2083, 0.0539], ["Hf", 0.2914, 0.5821, 0.3384], ["O", 0.4486, 0.9168, 0.1906], ["Hf", 0.912, 0.9536, 0.5189], ["O", 0.0754, 0.607, 0.6956], ["O", 0.6703, 0.6579, 0.5864], ["Hf", 0.4958, 0.3177, 0.3929], ["O", 0.4243, 0.7164, 0.9451], ["O", 0.9226, 0.6996, 0.1177], ["O", 0.0036, 0.0477, 0.6592], ["O", 0.5101, 0.9465, 0.9383], ["O", 0.9802, 0.0238, 0.9379], ["O", 0.4042, 0.4389, 0.2726], ["Sc", 0.2792, 0.662, 0.054], ["O", 0.7877, 0.2028, 0.3324], ["O", 0.5091, 0.9512, 0.4394], ["O", 0.3943, 0.3681, 0.5452], ["Sc", 0.5394, 0.808, 0.0755], ["Sc", 0.4462, 0.8114, 0.3417], ["Hf", 0.3876, 0.085, 0.8969], ["O", 0.8717, 0.4701, 0.065], ["O", 0.9558, 0.9341, 0.1589], ["O", 0.6337, 0.3829, 0.2665], ["O", 0.037, 0.1881, 0.1535], ["Sc", 0.0546, 0.6904, 0.5244]]}, "structure_after_r2scan": {"lattice_angstrom": [[10.559, 0.262, 0.088], [0.262, 10.928, -0.142], [0.088, -0.142, 10.924]], "sites_fractional": [["O", 0.8639, 0.5075, 0.8337], ["Hf", 0.0106, 0.8489, 0.9889], ["Hf", 0.5194, 0.8144, 0.7863], ["Hf", 0.7753, 0.6992, 0.451], ["O", 0.1517, 0.3432, 0.9859], ["O", 0.1603, 0.8054, 0.1057], ["O", 0.0113, 0.0294, 0.3887], ["Hf", 0.1111, 0.8818, 0.2751], ["Hf", 0.8049, 0.6394, 0.9912], ["Sc", 0.5998, 0.2691, 0.1193], ["O", 0.7281, 0.8135, 0.0544], ["O", 0.7246, 0.2553, 0.7665], ["Hf", 0.1793, 0.9817, 0.6987], ["Sc", 0.3636, 0.0857, 0.1876], ["O", 0.1473, 0.8549, 0.8503], ["O", 0.6207, 0.3917, 0.9814], ["O", 0.4297, 0.2187, 0.0414], ["O", 0.6, 0.9146, 0.6724], ["Sc", 0.0536, 0.4245, 0.5374], ["O", 0.253, 0.0689, 0.0266], ["Sc", 0.5701, 0.296, 0.6691], ["Hf", 0.6594, 0.0612, 0.3877], ["O", 0.2551, 0.2487, 0.2393], ["O", 0.784, 0.0904, 0.5538], ["O", 0.6265, 0.6103, 0.0696], ["Sc", 0.8378, 0.6509, 0.7165], ["O", 0.4422, 0.1829, 0.7425], ["Sc", 0.5085, 0.5586, 0.591], ["O", 0.3646, 0.9403, 0.7559], ["Hf", 0.0878, 0.1627, 0.9697], ["O", 0.8866, 0.7881, 0.5984], ["O", 0.6342, 0.4013, 0.5063], ["Sc", 0.9701, 0.523, 0.2027], ["O", 0.53, 0.4612, 0.7478], ["O", 0.1814, 0.5308, 0.1784], ["O", 0.9043, 0.568, 0.5238], ["O", 0.1683, 0.6022, 0.9082], ["Hf", 0.5296, 0.5393, 0.9151], ["O", 0.1355, 0.3726, 0.6997], ["O", 0.658, 0.6768, 0.8402], ["O", 0.7096, 0.0044, 0.2156], ["O", 0.153, 0.2671, 0.484], ["Sc", 0.8573, 0.1015, 0.1594], ["O", 0.412, 0.6728, 0.1941], ["O", 0.8914, 0.3227, 0.5566], ["O", 0.5183, 0.1739, 0.2771], ["Hf", 0.2099, 0.7015, 0.7608], ["O", 0.9065, 0.7448, 0.8749], ["O", 0.5476, 0.1776, 0.5135], ["Hf", 0.8812, 0.1994, 0.6806], ["O", 0.764, 0.8949, 0.4148], ["O", 0.2064, 0.134, 0.8113], ["Sc", 0.2686, 0.2538, 0.6325], ["O", 0.9634, 0.2605, 0.8473], ["O", 0.1634, 0.816, 0.6113], ["O", 0.163, 0.5468, 0.4514], ["O", 0.9763, 0.7787, 0.373], ["O", 0.9861, 0.3756, 0.3297], ["O", 0.7948, 0.5542, 0.3142], ["Hf", 0.2879, 0.3682, 0.1058], ["O", 0.2182, 0.0275, 0.2857], ["O", 0.638, 0.7387, 0.3052], ["O", 0.4591, 0.6106, 0.4192], ["O", 0.2449, 0.7687, 0.3574], ["O", 0.3781, 0.4884, 0.0069], ["Sc", 0.4667, 0.0272, 0.6031], ["Sc", 0.0619, 0.4551, 0.8483], ["Sc", 0.7988, 0.3401, 0.929], ["Sc", 0.7985, 0.8367, 0.2181], ["O", 0.2764, 0.0704, 0.5755], ["Hf", 0.1019, 0.1893, 0.3256], ["Sc", 0.5843, 0.5698, 0.2443], ["O", 0.3979, 0.685, 0.6983], ["Hf", 0.8006, 0.3746, 0.392], ["O", 0.761, 0.2073, 0.0482], ["Hf", 0.2935, 0.5836, 0.3291], ["O", 0.4475, 0.9162, 0.1915], ["Hf", 0.9094, 0.9528, 0.5194], ["O", 0.0694, 0.6062, 0.6905], ["O", 0.6682, 0.6556, 0.5887], ["Hf", 0.4958, 0.3243, 0.3957], ["O", 0.4213, 0.7159, 0.9422], ["O", 0.9272, 0.6918, 0.1229], ["O", 0.9982, 0.0426, 0.6631], ["O", 0.5135, 0.9433, 0.9349], ["O", 0.9715, 0.0246, 0.9567], ["O", 0.4014, 0.4297, 0.2633], ["Sc", 0.2772, 0.6583, 0.0526], ["O", 0.7909, 0.1998, 0.3275], ["O", 0.5078, 0.9549, 0.4346], ["O", 0.3939, 0.3746, 0.5519], ["Sc", 0.5385, 0.8093, 0.0682], ["Sc", 0.4457, 0.8146, 0.3397], ["Hf", 0.3876, 0.0844, 0.894], ["O", 0.882, 0.4658, 0.0589], ["O", 0.954, 0.928, 0.1662], ["O", 0.6381, 0.3859, 0.2696], ["O", 0.0247, 0.1842, 0.1511], ["Sc", 0.0596, 0.6939, 0.52]]}, "run_times": ["r²SCAN and HSE06 on the channel's crystal in our DFT code (8 atoms): 15 s on 16 vCPUs (AMD EPYC).", "melt, quench and vibrations of the glass with PET-MAD, 6 runs (99 atoms): 1,914 to 2,050 s each on 4 vCPUs (AMD EPYC).", "r²SCAN relaxation of the glass in our DFT code, 6 runs (99 atoms): 105 to 473 s each on 16 vCPUs (AMD EPYC, Intel Xeon).", "levels of the glass in our DFT code, once with HSE06 and twice with dielectric-dependent PBE0, 6 runs (99 atoms): 345 to 867 s each on 16 vCPUs (AMD EPYC, Intel Xeon).", "melt and quench of the insulator on the channel with PET-MAD, 10 runs (221 atoms): 519 to 1,224 s each on 16 vCPUs (AMD EPYC, Intel Xeon).", "r²SCAN relaxation of the stack in our DFT code, 10 runs (221 atoms): 170 to 660 s each on 16 vCPUs (AMD EPYC, Intel Xeon)."]}